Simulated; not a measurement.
{"formula": "Co2FeSi", "space_group": "Fm-3m", "property": "relaxed structure and ground state", "method": {"name": "PBE0", "program": "dft", "in_general": "The crystal is relaxed with density functional theory in a plane-wave PAW code, using PBE0, a hybrid functional with a quarter of exact exchange, with spin. DFT starts from a learned potential's guess (PET-MAD or PET-OMat) where that lies near the starting structure, and from the starting structure too where the guess goes far. A few collinear magnetic orders are tried wherever a moment survives, and the relaxation keeps the starting symmetry unless such an order lowers it. All this is at 0 K, for perfectly ordered crystals, without zero-point energy, spin–orbit coupling, a Hubbard U or long-range dispersion forces. Here r²SCAN relaxes each crystal first and searches its magnetic orders. PBE0 then relaxes it again on a coarser k-mesh, and its energy is corrected to the usual mesh by the change that r²SCAN shows between the two. In HSE06, where we tested it, that leaves an error of about 2 meV per atom in an insulator, and up to 20 in a metal. Where both functionals give a crystal no moments and a gap of over 0.15 eV, and r²SCAN shows that the coarser mesh displaces its structure, that is corrected in the same way.", "caveats": ["In a magnetic alloy or element, PBE0 has several states of the d orbitals, and one of lower symmetry may lie below this one. In our tests in HSE06 one did in four of eight such metals, by 0.04 to 0.21 eV per atom. Opposed spins can themselves lower the symmetry and reach such a state, so the difference between the two orders may be off by as much.", "The hcp Co that was compared keeps the crystal's symmetry. In our tests in HSE06, a state of its d orbitals with lower symmetry lay up to 0.11 eV per atom below that, though still above fcc Co."]}, "notes": ["In a magnetic alloy or element, PBE0 has several states of the d orbitals, and one of lower symmetry may lie below this one. In our tests in HSE06 one did in four of eight such metals, by 0.04 to 0.21 eV per atom. Opposed spins can themselves lower the symmetry and reach such a state, so the difference between the two orders may be off by as much.", "PBE0 began from r²SCAN's result, and ran on a coarser k-mesh. Its energy is corrected to the usual mesh by the change that r²SCAN shows between the two, which in a metal leaves it uncertain by 5 to 20 meV per atom.", "The hcp Co that was compared keeps the crystal's symmetry. In our tests in HSE06, a state of its d orbitals with lower symmetry lay up to 0.11 eV per atom below that, though still above fcc Co."], "structure": {"cell": {"a": 5.612}, "sites": [["Co", "8c", 0.25, 0.25, 0.25], ["Fe", "4a", 0, 0, 0], ["Si", "4b", 0.5, 0.5, 0.5]], "relaxed_in": "PBE0", "starting_structure": "a calculated one from the Materials Project", "before_relaxation": {"space_group": "Fm-3m", "cell": {"a": 5.599}, "sites": [["Co", "8c", 0.25, 0.25, 0.25], ["Fe", "4a", 0, 0, 0], ["Si", "4b", 0.5, 0.5, 0.5]]}}, "values": {"volume_Å3_per_atom": 11.05, "density_g_per_cm3": 7.58, "formation_energy_eV_per_atom": -0.498, "band_gap_eV": 0.0, "magnetic_order": "ferromagnetic", "net_spin_moment_μB_per_formula_unit": 6.0, "largest_atomic_spin_moment_μB": 3.31}, "notes_on_the_results": {"notes": ["Relaxed Co₂FeSi: space group Fm-3m, 4 atoms in the primitive cell, 11.05 Å³ per atom, 7.58 g/cm³", "Neighbours: Co has 4 Si at 2.43 Å, 4 Fe at 2.43 Å and 6 Co at 2.81 Å. Fe has 8 Co at 2.43 Å and 6 Si at 2.81 Å. Si has 8 Co at 2.43 Å and 6 Fe at 2.81 Å. The shortest Fe–Fe distance is 3.97 Å and Si–Si 3.97 Å.", "Formation energy: −0.498 eV per atom, from ferromagnetic fcc Co (space group Fm-3m; PBE0 puts this form 130 meV per atom lower than hcp Co), ferromagnetic bcc Fe (space group Im-3m) and Si (space group Fd-3m).", "Magnetism: ferromagnetic, with a net moment of 6.00 μB per formula unit (μ₀M = 1.582 T). The moments within atomic spheres, whose radii are about 0.4 of each atom's shortest bond and so grow with it, are Co 1.59, Fe 3.31, Si −0.07 μB. r²SCAN searched the magnetic orders from nine collinear starts, and its best with opposed spins was then relaxed in PBE0 too. In PBE0 that lies 234 meV per Co or Fe atom above parallel spins, give or take 27 on these k-meshes. In r²SCAN itself, the best order with opposed spins lies 184 meV per Co or Fe atom above parallel spins.", "r²SCAN had relaxed the crystal to 10.98 Å³ per atom.", "Band gap (PBE0): none, so it is a metal."]}, "run_times": {"this_calculation": ["r²SCAN single point, 13 runs: from 3 s (4 atoms, 6×6×6 k-mesh, spin-polarised) to 37 s (8 atoms, 256 k-points, spin-polarised) on 4 vCPUs, summing to 2.7 min.", "r²SCAN single point (8 atoms, 1,323 k-points, spin-polarised): 10 s on 16 vCPUs (Intel Xeon).", "r²SCAN relaxation, 5 runs (spin-polarised): from 5 s (4 atoms, 1,024 k-points, 5 steps) to 71 s (16 atoms, 210 k-points, 6 steps) on 4 vCPUs, summing to 2.0 min.", "r²SCAN single point, 3 runs (spin-polarised, light settings): from 20 s (4 atoms, 9×9×9 k-mesh) to 2.6 min (8 atoms, 512 k-points) on 4 vCPUs, summing to 3.3 min.", "PBE0 single point, 6 runs (spin-polarised): from 25 s (4 atoms, 8×8×8 k-mesh) to 6.5 min (8 atoms, 256 k-points) on 16 vCPUs, summing to 16 min.", "PBE0 relaxation, 2 runs (spin-polarised): 1.8 min (4 atoms, 8×8×8 k-mesh, 4 steps) and 15 min (8 atoms, 256 k-points, 5 steps) on 16 vCPUs.", "Together these used 9.3 vCPU-hours."]}}